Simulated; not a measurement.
{"formula": "Hf3TiSb2", "space_group": "Immm", "property": "plasma frequency and Fermi velocity", "method": {"name": "r²SCAN", "program": "The DFT code and BoltzTraP2 26.3.1", "known_error": "In our tests on 28 metals, its plasma frequencies missed the measured ones by 13% in the median and were mostly too high, most of all in the magnets Fe and FeSn, at 1.7 and 2.6 times the measured."}, "notes": ["BoltzTraP2 interpolated the bands from 1886 irreducible k-points. The sums over the Fermi surface are at 300 K, without spin–orbit coupling. The plasma frequency is Drude's, unscreened. All electrons are taken to have one mean free path λ, which isn't calculated. Correlations that make electrons heavier are left out.", "These are the figures of the magnetic order that is given, and can change much with that order."], "caution": "The crystal's structure or ground state is in some doubt; see the notes after the results.", "values": {"plasma_frequency_eV": 2.44, "rms_fermi_velocity_1e5_m_per_s": 3.75, "resistivity_times_mean_free_path_1e-16_ohm_m2": 33.6, "lowest_plasma_frequency_eV": 2.36, "highest_plasma_frequency_eV": 2.49, "resistivity_times_mean_free_path_along_best_axis_1e-16_ohm_m2": 32.1, "resistivity_times_mean_free_path_along_worst_axis_1e-16_ohm_m2": 34.5}, "structure": {"cell": {"a": 3.912, "b": 4.217, "c": 15.302}, "sites": [["Hf", "2a", 0, 0, 0], ["Hf", "4j", 0.5, 0, 0.1735], ["Ti", "2c", 0.5, 0.5, 0], ["Sb", "4j", 0.5, 0, 0.3628]], "relaxed_in": "r²SCAN", "starting_structure": "a calculated one from the Alexandria database"}, "ground_state": {"method": "r²SCAN", "program": "dft", "energy_above_hull_meV_per_atom": 4, "magnetic_order": "antiferromagnetic"}, "notes_on_the_results": {"notes": ["The plasma frequency is 2.49 eV along b, 2.48 along a and 2.36 along c, with a root mean square of 2.44. On their own k-mesh, these sums have 0.34 states per eV and atom at the Fermi level.", "The resistivity times λ is 32.1 × 10⁻¹⁶ Ω m² along b, 34.3 along c and 34.5 along a, with a harmonic mean of 33.6.", "The remaining notes are on the crystal's structure and ground state.", "Only some starts reach its moments, and DFT often gives such a metal moments that the real one lacks, so this one's may not be real."]}, "run_times": {"this_property": ["r²SCAN single point with band energies, 9 runs (12 atoms, 392 k-points, spin-polarised): from 61 s (bands at 82 k-points) to 2.5 min (bands at 629 k-points) on 16 vCPUs (AMD EPYC), summing to 17 min.", "BoltzTraP2, band interpolation and Boltzmann transport, 4 runs (12 atoms): from 5 s (14 bands, 82 irreducible k-points) to 29 s (16 bands, 1,886 irreducible k-points) on 4 vCPUs (AMD EPYC), summing to 46 s.", "Together these used 4.6 vCPU-hours."]}}